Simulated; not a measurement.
{"formula": "La3Mg7Ga4", "space_group": "C2/m", "property": "electric field gradients and quadrupole couplings", "method": {"name": "r²SCAN", "program": "dft", "known_error": "In our tests on 74 crystals, 83 quadrupole couplings of various elements lay typically 10% from the measured ones, and within 25% four times in five, though small ones can be far off."}, "notes": ["The gradients are for atoms at rest. Vzz is the tensor's principal value of largest size. A coupling is the size of eQVzz/h, for the isotope's tabulated quadrupole moment Q (Stone, IAEA, INDC(NDS)-0833, 2021). A site's number counts its element's sites in the structure's order."], "values": {"sites": {"La1": {"Vzz_1e21_V_per_m2": -3.8, "asymmetry": 0.22, "isotope": "139La", "quadrupole_coupling_size_MHz": 18.9, "highest_NQR_line_MHz": 4.04}, "La2": {"Vzz_1e21_V_per_m2": 10.6, "asymmetry": 0.2, "isotope": "139La", "quadrupole_coupling_size_MHz": 52.7, "highest_NQR_line_MHz": 11.2}, "Mg1": {"Vzz_1e21_V_per_m2": -0.45, "asymmetry": 0.29, "isotope": "25Mg", "quadrupole_coupling_size_MHz": 2.14, "highest_NQR_line_MHz": 0.632}, "Mg2": {"Vzz_1e21_V_per_m2": 0.92, "asymmetry": 0.61, "isotope": "25Mg", "quadrupole_coupling_size_MHz": 4.41, "highest_NQR_line_MHz": 1.24}, "Mg3": {"Vzz_1e21_V_per_m2": 0.52, "asymmetry": 0.27, "isotope": "25Mg", "quadrupole_coupling_size_MHz": 2.52, "highest_NQR_line_MHz": 0.745}, "Mg4": {"Vzz_1e21_V_per_m2": -0.81, "asymmetry": 0.09, "isotope": "25Mg", "quadrupole_coupling_size_MHz": 3.89, "highest_NQR_line_MHz": 1.17}, "Ga1": {"Vzz_1e21_V_per_m2": 7.2, "asymmetry": 0.35, "Vzz_axis": "at 66° to its shortest bond (to Mg)", "isotope": "69Ga", "quadrupole_coupling_size_MHz": 29.8, "highest_NQR_line_MHz": 15.2}, "Ga2": {"Vzz_1e21_V_per_m2": 3.7, "asymmetry": 0.51, "Vzz_axis": "at 59° to its shortest bond (to Mg)", "isotope": "69Ga", "quadrupole_coupling_size_MHz": 15.3, "highest_NQR_line_MHz": 7.98}}}, "structure": {"cell": {"a": 17.273, "b": 4.587, "c": 10.397, "beta": 125.7}, "sites": [["La", "2a", 0, 0, 0], ["La", "4i", 0.3015, 0, 0.2913], ["Mg", "2c", 0, 0, 0.5], ["Mg", "4i", 0.1637, 0, 0.4277], ["Mg", "4i", 0.3258, 0, 0.9822], ["Mg", "4i", 0.493, 0, 0.7016], ["Ga", "4i", 0.1248, 0, 0.8408], ["Ga", "4i", 0.347, 0, 0.7383]], "relaxed_in": "r²SCAN", "starting_structure": "a calculated one from the Alexandria database"}, "ground_state": {"method": "r²SCAN", "program": "dft", "energy_above_hull_meV_per_atom": 19, "magnetic_order": "none"}, "notes_on_the_results": {"notes": ["By Löwdin's projections, Ga1's p orbital along the axis of Vzz holds 1.02 electrons, and the two across it 1.14 each on average; Ga2's p orbital along the axis of Vzz holds 1.09 electrons, and the two across it 1.10 each on average. These counts move charge from anions to cations, so they compare only between sites with like neighbours, and to about 0.03 electron. In our tests an imbalance of under 0.2 electron followed the gradient poorly.", "At La1, La2, Mg1, Mg2, Mg3 and Mg4, a coarser mesh of k-points may change the gradient by up to a quarter, or by 0.04 × 10²¹ V/m² where it is small."]}, "run_times": {"this_property": ["r²SCAN single point with electric field gradients, 2 runs (14 atoms): 14 s (288 k-points) and 24 s (576 k-points) on 16 vCPUs (AMD EPYC).", "r²SCAN single point (14 atoms, 288 k-points): 21 s on 16 vCPUs (AMD EPYC).", "Together these used 16 vCPU-minutes."]}}